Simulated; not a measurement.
{"formula": "CdGaAsS", "space_group": "R3m", "property": "doping limits", "method": {"name": "r²SCAN supercells of the charged native defects, at one k-point, corrected for their size, and set against HSE06's band edges", "program": "VASP 6.6.1, with our DFT code for the band edges and the permittivity, and pydefect 0.10.1 for the correction", "known_error": "Where two crystals' limits differed by 0.75 eV or more, the one with the lower value had reached the higher measured carrier density in 26 of 26 p-type pairs, mostly against three oxides, and 36 of 47 n-type ones, and in wide gaps the limits can be too hopeful by 0.7 eV or more."}, "notes": ["The limits are from vacancies of Cd, Ga, As and S; interstitial Cd, Ga, As and S; the antisites S on As, S on Cd, S on Ga, As on Cd, As on Ga, Cd on S, Cd on As, Ga on S, Ga on Cd, As on S, Cd on Ga and Ga on As. Net charges are in brackets, with any spin. With its electrons paired, each is taken at its usual charges, or, if it has none, at growing charges of both signs, up to one that is too great for it, and beyond 4 only as far as its ions' full charges lead. Unpaired electrons are tried where one of those states has a level for them. A listed state needn't be the defect's stable one anywhere in the gap, and at a high charge may include carriers that the host traps beside it. The supercell has 48 atoms, and its images lie 10.8 Å apart. There, at one mean-value k-point, away from Γ, VASP relaxed 119 defect structures with PBEsol, and then, with r²SCAN, each defect's best at each charge that it held. A relaxation stops, often at its first step in the second functional, once it is predicted to gain under 4 meV more in the first or 8 meV in the second, and that gain is counted. One that runs out of steps may have up to 50 meV left. The size correction (after Kumagai and Oba) uses a static permittivity of 11.3 to 11.7 by axis.", "A limit is the Fermi level at which the first of these native defects costs nothing, and says nothing of whether a dopant dissolves or is shallow."], "structure": {"cell": {"a": 4.05, "c": 20.212}, "sites": [["Cd", "3a", 0, 0, 0], ["Ga", "3a", 0, 0, 0.4996], ["As", "3a", 0, 0, 0.8709], ["S", "3a", 0, 0, 0.3844]], "relaxed_in": "r²SCAN", "starting_structure": "a calculated one, made by putting other elements into a structure from the Materials Project or the Crystallography Open Database and relaxing it with the learned potential PET-OMat"}, "values": {"host_band_gap_eV": 1.39, "p_type_limit_above_valence_band_eV": 0.06, "n_type_limit_below_conduction_band_eV": -0.51, "growth_for_these_limits": "the best for each doping"}, "ground_state": {"method": "r²SCAN", "program": "our DFT code", "energy_above_hull_meV_per_atom": 12, "magnetic_order": "none"}, "notes_on_the_results": {"notes": ["Aligned by the mean electrostatic potential, HSE06's valence-band top lies 0.21 eV below r²SCAN's, and its conduction-band bottom 0.20 eV above r²SCAN's, whose gap is 0.98 eV with the supercell's settings. The chemical potentials are bounded by the crystal's competing phases, calculated in our DFT code with r²SCAN at 0 K. Any lower form of its own formula is ignored. These energies put the crystal 12 meV per atom above its competing phases of other formulas, which is within the functional's error, so it is taken as level with them, which narrows the chemical potentials' range or fixes them.", "p-type limit: 0.06 eV, counted from the valence-band top into the gap. With the Fermi level there, Ga on Cd (+) costs nothing. By HSE06's edges that is too near the edge to tell whether p-type doping is hindered. This is with chemical potentials, counted from the elements at 0 K, of −0.23 eV for Cd, −0.80 eV for Ga, −0.11 eV for As and −1.39 eV for S, in equilibrium with solid GaAs from the Materials Project, solid CdS from the Materials Project, solid Cd₃As₂ from the Materials Project and solid CdAs₂ from the Materials Project.", "In that growth, with the Fermi level at the valence-band top, the formation energies, in the order in which the donors would pin it, are −0.06 eV for Ga on Cd (+), 0.16 eV for S on As (+), 0.46 eV for As on Ga (2+), 0.68 eV for the S vacancy (2+), 0.77 eV for interstitial Cd (2+), 0.92 eV for Cd on S (2+), 1.74 eV for interstitial Ga (3+), 1.83 eV for the As vacancy (3+), 1.96 eV for Ga on S (3+), 2.21 eV for Cd on As (3+), 2.61 eV for interstitial As (3+), 2.69 eV for As on Cd (3+), 1.94 eV for interstitial Ga (2+, spin 1/2), 1.04 eV for As on Ga (+, spin 1/2), 2.19 eV for As on Cd (2+, spin 1/2), 2.21 eV for Cd on As (2+, spin 1/2), 2.46 eV for Ga on S (2+, spin 1/2), 4.19 eV for S on Ga (3+), 2.82 eV for interstitial As (2+, spin 1/2), 3.58 eV for S on Ga (2+, spin 1/2), 1.84 eV for Cd on S (+, spin 1/2), 2.01 eV for As on Cd (+), 2.03 eV for interstitial Cd (+, spin 1/2), 2.24 eV for interstitial Ga (+), 2.54 eV for Cd on As (+), 2.60 eV for the As vacancy (+), 5.34 eV for S on Cd (2+), 2.69 eV for interstitial As (+), 2.86 eV for Ga on S (+), 3.39 eV for S on Ga (+) and 4.55 eV for S on Cd (+, spin 1/2). Where a defect costs more at a greater charge, by these energies it never takes that charge with the Fermi level in the gap. Ga on Cd (+) has 3 S at 2.34 Å and 1 As at 2.50 Å, where Cd had 3 S at 2.56 Å and 1 As at 2.61 Å.", "n-type limit: −0.51 eV, counted from the conduction-band bottom into the gap, and so inside the band. Only with the Fermi level there would the Cd vacancy (2−), Cd on Ga (−) and Ga on As (2−) cost nothing. This is with chemical potentials, counted from the elements at 0 K, of −0.14 eV for Cd, −0.09 eV for Ga, −0.82 eV for As and −1.48 eV for S, in equilibrium with solid GaAs from the Materials Project and solid CdS from the Materials Project.", "In that growth, with the Fermi level at the conduction-band bottom, the formation energies, in the order in which the acceptors would pin it, are 1.01 eV for the Cd vacancy (2−), 0.51 eV for Cd on Ga (−), 1.01 eV for Ga on As (2−), 0.56 eV for As on S (−), 2.56 eV for the Ga vacancy (3−), 1.90 eV for the S vacancy (2−), 3.19 eV for the As vacancy (3−), 4.31 eV for the As vacancy (4−, spin 1/2), 3.39 eV for the S vacancy (3−, spin 1/2), 3.63 eV for Cd on As (3−), 1.30 eV for Ga on As (−, spin 1/2), 3.94 eV for Ga on S (3−), 2.68 eV for the Ga vacancy (2−, spin 1/2), 2.91 eV for Ga on S (2−, spin 1/2), 2.95 eV for the As vacancy (2−, spin 1/2), 2.97 eV for Cd on As (2−, spin 1/2), 1.52 eV for the S vacancy (−, spin 1/2), 6.55 eV for Cd on S (4−), 1.90 eV for Ga on Cd (−), 3.81 eV for Cd on S (2−), 2.33 eV for Ga on S (−), 7.06 eV for interstitial As (3−), 4.82 eV for interstitial S (2−), 2.58 eV for Cd on As (−), 2.59 eV for the As vacancy (−), 6.00 eV for interstitial As (2−, spin 1/2), 3.20 eV for Cd on S (−, spin 1/2) and 3.90 eV for interstitial As (−). Where a defect costs more at a greater charge, by these energies it never takes that charge with the Fermi level in the gap. Around the Cd vacancy (2−), its 3 nearest S (at first 2.56 Å away) move about 0.2 Å inwards, and its nearest As (at first 2.61 Å away) moves about 0.25 Å inwards.", "S on Cd (4+), S on Cd (3+), Cd on S (4+), Cd on S (3+), Cd on As (5+), Cd on As (4+), Ga on S (5+) and Ga on S (4+) are left out, since each doesn't hold that charge here, and takes electrons from the valence band or from distant atoms. Interstitial S (−) and Cd on S (3−) are left out, since each doesn't hold that charge here, and gives electrons to the conduction band or to distant atoms. Whether a defect holds a charge was tested only in PBEsol or r²SCAN, so a state that is left out might be held with the Fermi level between r²SCAN's band edge and HSE06's. Both limits lie beyond r²SCAN's own band edges, so such a state could pin the Fermi level sooner. A hole or an electron in a wide orbital that is made of a band's own states is taken to move with that band's edge from r²SCAN to HSE06. The formation energies above include that change, which is 0.20 eV for the S vacancy (3−, spin 1/2).", "The remaining notes are on the crystal's structure and ground state.", "At its size, the gap in r²SCAN is typically 20 to 40% too narrow, by our tests, and can be under half the real one."]}, "run_times": {"this_property": ["Our DFT code, r²SCAN single point (4 atoms, 108 k-points): 4 s on 4 vCPUs (AMD EPYC 9R45).", "Our DFT code, HSE06 single point with band energies (4 atoms, 196 k-points, bands at 2 k-points): 58 s on 16 vCPUs (Intel Xeon).", "Our DFT code, r²SCAN single point with band energies (4 atoms, 196 k-points, bands at 4 k-points): 4 s on 4 vCPUs (AMD EPYC).", "Our DFT code, r²SCAN DFPT Γ-point phonons, permittivity and Born charges with their ground state (4 atoms, 256 k-points, further k-points of its own for the field's response): 25 s on 16 vCPUs (AMD EPYC).", "pydefect, finite-size charge corrections, 179 runs: 1 to 3 s each on 4 vCPUs, summing to 5.7 min.", "Its runs, timed or not, include those on the perfect crystal, and any on an element, but not those behind its hull of competing phases."]}}